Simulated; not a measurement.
{"formula": "Ba6SnGe2", "space_group": "Immm", "property": "magnetic ground state among collinear orders", "method": {"name": "r²SCAN", "program": "dft", "known_error": "On insulators without a U in our tests, it told rightly whether a magnet has a net moment or is an antiferromagnet in 124 of 135, missed measured ordered moments by 0.4 μB on average, and gave an order to 9 of 22 that really have none. Its competing phases and elements may have used any of our builds. Put on one zero, their energies agreed within 0.13 meV per atom in nine of ten, but about one magnetic run in fifty ended in another state."}, "notes": ["The moments are spins alone, and a site's is that within a sphere whose radius is about 0.4 of its atom's shortest bond.", "A label such as Ba3 counts that element's sites, in the structure's order.", "The values leave out spin–orbit coupling."], "caution": "Some of these results are doubtful; see the notes after them.", "values": {"magnetic_order": "antiferromagnetic", "kind_of_order_is_decided_in_this_method": true, "net_moment_μB_per_formula_unit": 0.0, "site_moments_μB": {"Ba3": [0.05, -0.05]}, "list_of_orders": [{"order": "the ground state's order", "energy_meV_per_magnetic_atom": -46}, {"order": "parallel spins", "energy_meV_per_magnetic_atom": 0}, {"order": "no moments", "energy_meV_per_magnetic_atom": 97}]}, "structure": {"cell": {"a": 10.885, "b": 11.63, "c": 11.988}, "sites": [["Ba", "8l", 0, 0.2019, 0.2266], ["Ba", "8m", 0.3017, 0, 0.329], ["Ba", "8n", 0.2865, 0.1787, 0], ["Sn", "2a", 0, 0, 0], ["Sn", "2c", 0.5, 0.5, 0], ["Ge", "4g", 0, 0.3772, 0], ["Ge", "4j", 0.5, 0, 0.1108]], "relaxed_in": "r²SCAN", "starting_structure": "a calculated one from the Alexandria database"}, "ground_state": {"method": "r²SCAN", "program": "dft", "energy_above_hull_meV_per_atom": 72}, "notes_on_the_results": {"notes": ["By their coarse meshes of k-points, the list's energies can be several meV off.", "Spins are opposed in all of the Ba3–Ba3 pairs at 4.16 Å and in all at 4.65 Å.", "This is the lowest state found from eight collinear starts. The list's distances and energies, per magnetic atom, are from rougher runs with fewer k-points, on the structure relaxed from parallel spins. With the two compared states relaxed and with the full k-points, this state lies 49 meV per magnetic atom below parallel spins. Most of the moment lies outside the spheres of the atoms that count as magnetic, so these energies aren't couplings between those atoms' spins. In the list, the states at 0 and +97 are metals. The atoms that count as magnetic here are 1/3 of the Ba.", "In r²SCAN, a gap as narrow as this crystal's is often half the real one, or less."]}}